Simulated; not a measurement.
{"formula": "FeP", "space_group": "Pnma", "property": "electric field gradients and quadrupole couplings", "method": {"name": "r²SCAN", "program": "dft", "known_error": "In our tests on 74 crystals, none a known magnet or with a U, 83 quadrupole couplings lay typically 10% from the measured ones, but small ones can be far off, and in four salts with nearly degenerate d orbitals Fe's Mössbauer splittings were mostly 1.6 to 3 times too large."}, "notes": ["The gradients are for atoms at rest. Vzz is the tensor's principal value of largest size.", "The gradients are those of the magnetic state, whose order, uneven filling of the orbitals or slight distortion can give a site a gradient or an asymmetry that the structure's symmetry forbids. Where it makes a site's atoms differ, the largest is given.", "The remaining notes are on the crystal's structure and ground state.", "r²SCAN can give a metal moments that are too large, or that the real one lacks, and can choose the wrong order."], "caution": "Some of these results are doubtful; see the notes after them.", "values": {"sites": {"Fe": {"Vzz_1e21_V_per_m2": 3.8, "asymmetry": 0.76, "Vzz_axis": "along b"}, "P": {"Vzz_1e21_V_per_m2": -4.97, "asymmetry": 0.22}}}, "structure": {"cell": {"a": 5.164, "b": 3.058, "c": 5.743}, "sites": [["Fe", "4c", 0.0002, 0.25, 0.2022], ["P", "4c", 0.1924, 0.25, 0.5682]], "relaxed_in": "r²SCAN", "starting_structure": "a calculated one from the Materials Project"}, "ground_state": {"method": "r²SCAN", "program": "dft", "energy_above_hull_meV_per_atom": 0, "magnetic_order": "antiferromagnetic"}, "notes_on_the_results": {"notes": ["By Löwdin's projections, Fe's d orbitals hold 7.05 electrons, and dxy + dx²−y² − (dxz + dyz)/2 − dz² is +0.05, with z along the axis of Vzz. These counts move charge from anions to cations, so they compare only between sites with like neighbours, and to about 0.03 electron. A positive imbalance makes Vzz more positive, but uneven p orbitals, which aren't counted, often outweigh it.", "At P, a coarser mesh of k-points may change the gradient by up to a quarter, or by 0.04 × 10²¹ V/m² where it is small."]}, "run_times": {"this_property": ["r²SCAN single point with electric field gradients, 2 runs (8 atoms, spin-polarised): 65 s (2,016 k-points) and 80 s (4,180 k-points) on 16 vCPUs (AMD EPYC).", "r²SCAN single point (8 atoms, 924 k-points, spin-polarised): 26 s on 16 vCPUs (AMD EPYC).", "Together these used 46 vCPU-minutes."]}}